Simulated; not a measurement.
{"title": "On NiF₂(110), one Ni atom takes 1 H in exchange for the surface's halide", "sort": "ligand exchange", "process": "A model of a step in thermal atomic layer etching. Materials and reagents are varied systematically, so this pair needn't be a known or workable etch.", "surface": "NiF₂(110). The reacting atom is one of the top Ni atoms, chosen for its low coordination. It starts with 5 F as neighbours, of which no F is terminal.", "notation": "Each energy is that of its equation's right side less the left, so it's negative where energy is released. What isn't in square brackets is a gas.", "series": [{"series": "On fluorides and fluorinated surfaces, a metal atom takes 1 H in exchange for the surface's halide", "what_changes": "the surface", "here": "NiF₂(110)"}, {"series": "On the (110) face of a rutile difluoride, a metal atom takes 1 H in exchange for the surface's halide", "what_changes": "the compound", "here": "NiF₂"}, {"series": "On NiF₂(110), one Ni atom takes 1 of an anionic ligand in exchange for the surface's halide", "what_changes": "the ligand", "here": "H"}, {"series": "On NiF₂(110), one Ni atom takes one H after another", "what_changes": "their number", "here": 1}], "method": {"slab": "The slab was cut from the crystal, at r²SCAN+rVV10's lattice, as a stoichiometric and nonpolar one whose ending the learned potential PET-MAD chose. Both its sides were relaxed in r²SCAN+rVV10 before its lowest atoms were held. Its ions start in high spin, in an antiferromagnetic order. The searches for lower electronic states keep that order, and no Hubbard U is used. For this record DFT relaxed all but the 30 held atoms of the slab's 108 (Ni₃₆F₇₂), in a periodic cell of 11.26 by 11.26 Å at 109° (1.20 nm²) that is 30 Å high.", "dft": "Plane-wave PAW DFT in our DFT code, with a cutoff of 570 eV (around which the plane waves fade out), the Γ point alone, Gaussian smearing of 0.02 eV and a dipole correction. Each gas is one molecule in a box, at the same cutoff. Structures were converged on r²SCAN+rVV10's own forces, to 0.03 eV/Å unless a doubt says otherwise, by our optimiser, in which a learned potential only chooses the next point. Each energy is then a single point with a search for lower electronic states, magnetic ones included. The values in HSE06-D3(BJ), rev-vdW-DF2, RPBE and ωB97M-V are such single points on r²SCAN+rVV10's structures, and not those methods' own minima or saddles. RPBE has no dispersion term, so can put a state that dispersion binds, as it does a large adsorbed molecule, far too high.", "search": "Each changed surface was searched with the potential PET-MAD-S 1.6, learned from r²SCAN without spin, with D3(BJ) added, in 288 to 528 relaxations from random starts, short hot dynamics, ligands placed anew and hops of anions. That potential was shown Mg in place of Ni, and Zn for the reacting atom, and in a second search Ni itself there, for low spin. The lowest forms were then annealed and ranked again by a second learned potential, for further starts. Only forms in which every ligand is whole and bonded to the reacting atom, and no other metal atom has moved by over 1.6 Å, were counted. Those counts include a deeper search, from new starts and with more moves of anions, for the surface without its Ni atom and 2 F. The vacancy was also searched without the limit on moves. More starts were then made from these states' forms and their relatives' (with other ligands, or more or fewer, on this slab or a like one), and most were first relaxed and ranked with a second learned potential. Such a start led DFT to the given form of [the surface without its Ni atom and 2 F]. This record's counts and times leave out that ranking, and the starts that weren't kept. Molecules' shapes and spins were searched with the learned potential OrbMol-v2. DFT relaxed the lowest one or few of each, and its own lowest is given. A lower form may exist.", "crystal": "The bulk crystal is NiF₂ in the space group P4_2/mnm, relaxed in r²SCAN+rVV10, with a 5×5×7 mesh of k-points. It starts as an antiferromagnet, and its largest moment in μB ends at 1.8 in HSE06-D3(BJ), 1.6 in RPBE, 1.6 in rev-vdW-DF2, 1.7 in r²SCAN+rVV10 and 1.8 in ωB97M-V."}, "known_errors": ["This sort missed our check against the temperatures at which chlorosilanes and TiCl₄ begin to etch fluoride powders, which tests only an order. Over 17 cases, the energy of an atom's whole removal from one flat face in r²SCAN+rVV10 put 28 of 38 like pairs (74%) in the measured order, where the mark was 75% and chance gives 50%. Those cases rest on seven slabs, and no other ligand or sort of surface was tested.", "A search with twice the effort and another seed led DFT to a form of one of the changed surfaces over 0.1 eV lower in 11 of 46 repeated cases (by up to 1.33 eV). Those repeats were made without any deeper search. On halides, slabs with 1.5 to 2.1 times the atoms changed 12 cases' energies by 0.076 eV on average (2.1% of their mean size), and by at most 0.22. VASP, on the same structures and where it found the same total moments, changed 26 cases' energies by 0.035 eV on average (1.3% of their mean size), and by at most 0.18. A finer k-mesh changed 24 cases' energies by 0.007 eV on average (0.2% of their mean size), and by at most 0.08.", "With two or more ligands on the atom, one search alone can miss a far lower form. ", "Molecules and crystals passed our check of the changes between like cases, against measured or tabulated enthalpies, which include the vibrations that these energies lack. r²SCAN+rVV10's mean errors, with their shares of the enthalpies' mean size, were 0.17 eV (5%) for 19 sublimations of halides, 0.10 eV (9%) for 13 gaseous dimers and adducts, 0.31 eV (33%) for 9 gas reactions that each exchange two to four F for Cl (half of it from InF₃ alone) and 0.33 eV (35%) for 4 reactions that form gaseous acetylacetonates. In the first two groups its values mostly lie above the enthalpies. On r²SCAN+rVV10's structures the four shares were 4, 8, 50 and 52% in HSE06-D3(BJ); 11, 10, 39 and 46% in rev-vdW-DF2; 43, 42, 41 and 53% in RPBE; 4, 5, 35 and 24% in ωB97M-V.", "Energies are electronic ones, extrapolated to no smearing, with no zero-point, thermal or entropy terms and no spin–orbit coupling. They hold for this slab and coverage, and the slab's size wasn't varied for this case.", "These are differences between minima. No barrier was calculated, nor any decomposition of the ligands, and each gas is the one written molecule, though some would condense or form larger ones."], "doubts": ["Some of these results are doubtful; see the notes after them."], "values": [{"quantity": "energy to take up the last ligand from its acid", "definition": "[the starting surface] + H₂ → [the surface with 1 H on its Ni atom and 1 F fewer] + HF", "eV": {"r²SCAN+rVV10": 1.13, "HSE06-D3(BJ)": 1.01, "rev-vdW-DF2": 0.54, "RPBE": 0.43, "ωB97M-V": 1.21}, "agreement": "The 4 methods with dispersion agree on the sign, and span 0.67 eV, or 59% of r²SCAN+rVV10's value. RPBE, without dispersion, has the same sign as r²SCAN+rVV10."}, {"quantity": "energy for the atom to leave with its ligands", "definition": "[the surface with 1 H on its Ni atom and 1 F fewer] → [the surface without its Ni atom and 2 F] + NiHF", "eV": {"r²SCAN+rVV10": 5.38, "HSE06-D3(BJ)": 4.86, "rev-vdW-DF2": 4.55, "RPBE": 3.19, "ωB97M-V": 5.12}, "agreement": "The 4 methods with dispersion agree on the sign, and span 0.83 eV, or 15% of r²SCAN+rVV10's value. RPBE, without dispersion, has the same sign as r²SCAN+rVV10."}, {"quantity": "energy for the atom to leave as its plain halide", "definition": "[the starting surface] → [the surface without its Ni atom and 2 F] + NiF₂", "eV": {"r²SCAN+rVV10": 5.49, "HSE06-D3(BJ)": 5.05, "rev-vdW-DF2": 3.97, "RPBE": 2.62, "ωB97M-V": 5.47}, "agreement": "The 4 methods with dispersion agree on the sign, and span 1.52 eV, or 28% of r²SCAN+rVV10's value. RPBE, without dispersion, has the same sign as r²SCAN+rVV10."}, {"quantity": "energy of the whole removal from this site", "definition": "[the starting surface] + H₂ → [the surface without its Ni atom and 2 F] + NiHF + HF", "eV": {"r²SCAN+rVV10": 6.51, "HSE06-D3(BJ)": 5.87, "rev-vdW-DF2": 5.09, "RPBE": 3.61, "ωB97M-V": 6.32}, "agreement": "The 4 methods with dispersion agree on the sign, and span 1.42 eV, or 22% of r²SCAN+rVV10's value. RPBE, without dispersion, has the same sign as r²SCAN+rVV10."}, {"quantity": "energy of the vacancy's healing", "definition": "[the surface without its Ni atom and 2 F] → [the surface without its Ni atom and 2 F, with its other metal atoms free to change sites]", "eV": {"HSE06-D3(BJ)": -0.96, "rev-vdW-DF2": -0.67, "RPBE": -0.61, "ωB97M-V": -1.03}}, {"quantity": "energy of the whole removal from the bulk crystal", "definition": "[one Ni atom's share of the bulk crystal] + H₂ → NiHF + HF", "eV": {"r²SCAN+rVV10": 4.54, "HSE06-D3(BJ)": 4.05, "rev-vdW-DF2": 3.57, "RPBE": 2.52, "ωB97M-V": 4.33}, "agreement": "The 4 methods with dispersion agree on the sign, and span 0.97 eV, or 21% of r²SCAN+rVV10's value. RPBE, without dispersion, has the same sign as r²SCAN+rVV10."}, {"quantity": "energy to take up the last ligand from another reagent", "definition": "[the starting surface] + SiH₄ → [the surface with 1 H on its Ni atom and 1 F fewer] + SiH₃F", "eV": {"r²SCAN+rVV10": -0.03, "HSE06-D3(BJ)": 0.01, "rev-vdW-DF2": -0.56, "RPBE": -0.55, "ωB97M-V": 0.11}, "agreement": "The 4 methods with dispersion disagree on the sign, and span 0.67 eV."}, {"quantity": "energy of the whole removal from this site by that reagent", "definition": "[the starting surface] + SiH₄ → [the surface without its Ni atom and 2 F] + NiHF + SiH₃F", "eV": {"r²SCAN+rVV10": 5.35, "HSE06-D3(BJ)": 4.87, "rev-vdW-DF2": 3.99, "RPBE": 2.64, "ωB97M-V": 5.22}, "agreement": "The 4 methods with dispersion agree on the sign, and span 1.36 eV, or 25% of r²SCAN+rVV10's value. RPBE, without dispersion, has the same sign as r²SCAN+rVV10."}], "notes": ["With 1 H, 1 H lies under the surface, and no way there was calculated. So that state's energy isn't that of binding on top.", "In rev-vdW-DF2 a slab has next to no gap where r²SCAN+rVV10 gives it one, so those values are less sure.", "The energies of leaving and removal are to the vacancy at the atom's own site. Adding the energy of healing gives them once its neighbours have moved.", "HSE06-D3(BJ)'s values are less sure, since the program warned of the surface with 1 H on its Ni atom and 1 F fewer and the surface without its Ni atom and 2 F (dispersion reference change)."], "states": {"about": "All of these are r²SCAN+rVV10's, unless a key names another method. An atom's number is its place in the cell, and a bonded neighbour is any atom within about 1.3 times the sum of the covalent radii. Atoms' moments are Hirshfeld's. A slab's gap and edges are those of the whole thin slab at its k-points, surface states and underside included, so they aren't the material's own. Where a molecule has no bound empty level, its LUMO is a state of its box. The dipole is the whole cell's, and is positive where its positive end is on top. Numbers differ from state to state. Positions are those of the reacting atom, its ligands and their bonded neighbours, or of the atoms around a vacancy, with the vacuum along +z.", "each": [{"state": "the starting surface", "formula": "Ni₃₆F₇₂", "bonded_neighbours_Å": {"Ni36": "F79 1.94, F92 1.97, F89 1.97, F96 1.97, F82 1.97"}, "bonds_that_tie_it_to_the_surface_Å": {"Ni36": [1.94, 1.97, 1.97, 1.97, 1.97]}, "bader_charges_e": {"Ni36": 1.47}, "moments_muB": {"cell": 0.0, "Ni36": 1.75, "sizes on the other Ni": "1.72 to 1.75"}, "gap_eV": {"r²SCAN+rVV10": 1.68, "HSE06-D3(BJ)": 4.32}, "band_edges_from_the_vacuum_eV": {"r²SCAN+rVV10": {"highest_filled": -7.09, "lowest_empty": -5.41}, "HSE06-D3(BJ)": {"highest_filled": -8.61, "lowest_empty": -4.3}}, "dipole_e_Å": 0.01, "positions_Å": "Ni36 -0.57 4.46 13.76; F79 -0.59 4.43 11.82; F82 -2.53 4.34 13.92; F89 1.39 4.58 13.86; F92 -1.09 6.36 13.86; F96 -0.04 2.57 13.92"}, {"state": "the surface with 1 H on its Ni atom and 1 F fewer", "formula": "Ni₃₆HF₇₁", "other_starts_relaxed_by_dft_lie_higher_by_eV": [1.2, 1.22, 1.35, 1.83], "bonded_neighbours_Å": {"Ni36": "H108 1.66, F91 1.98, F88 1.98, F95 1.98, F81 1.98"}, "bonds_that_tie_it_to_the_surface_Å": {"Ni36": [1.98, 1.98, 1.98, 1.98]}, "ligands'_bonds_to_metal_atoms_Å": ["H: H108–Ni36 1.66"], "rise_from_its_starting_place_Å": -0.38, "bader_charges_e": {"Ni36": 1.3, "H108": -0.41}, "moments_muB": {"cell": 0.0, "Ni36": 1.61, "sizes on the other Ni": "1.66 to 1.75"}, "gap_eV": {"r²SCAN+rVV10": 1.56, "HSE06-D3(BJ)": 4.12}, "band_edges_from_the_vacuum_eV": {"r²SCAN+rVV10": {"highest_filled": -7.15, "lowest_empty": -5.59}, "HSE06-D3(BJ)": {"highest_filled": -8.69, "lowest_empty": -4.57}}, "dipole_e_Å": -0.07, "positions_Å": "Ni36 -0.57 4.45 13.38; F81 -2.51 4.32 13.76; F88 1.38 4.59 13.72; F91 -1.07 6.34 13.72; F95 -0.07 2.58 13.76; H108 -0.59 4.43 11.73"}, {"state": "H₂", "formula": "H₂", "bonded_neighbours_Å": {"H1": "H2 0.74"}, "bader_charges_e": {"H1": 0.0, "H2": 0.0}}, {"state": "HF", "formula": "HF", "bonded_neighbours_Å": {"H1": "F2 0.92"}, "bader_charges_e": {"H1": 0.72, "F2": -0.72}}, {"state": "the surface without its Ni atom and 2 F", "formula": "Ni₃₅F₇₀", "other_starts_relaxed_by_dft_lie_higher_by_eV": [0.14, 0.14, 0.57], "bonded_neighbours_Å": {"F78": "Ni16 1.91, Ni18 1.91", "F91": "Ni27 1.89, Ni30 1.90", "F88": "Ni25 1.89, Ni35 1.90", "F81": "Ni21 1.89, Ni30 1.90", "F95": "Ni19 1.89, Ni35 1.90", "Ni27": "F91 1.89, F98 1.91, F92 1.96, F89 2.01, F90 2.06", "Ni25": "F88 1.89, F97 1.91, F86 1.96, F89 2.01, F87 2.06", "Ni21": "F81 1.89, F96 1.91, F83 1.96, F80 2.01, F82 2.06"}, "moments_muB": {"cell": -2.0, "sizes on the other Ni": "1.72 to 1.76"}, "gap_eV": {"r²SCAN+rVV10": 1.38, "HSE06-D3(BJ)": 4.0}, "dipole_e_Å": 0.45, "positions_Å": "Ni21 -3.81 2.78 13.78; Ni25 2.66 6.13 13.78; Ni27 -0.04 8.06 13.78; F78 -0.59 4.43 11.79; F81 -2.70 4.29 13.97; F88 1.55 4.61 13.94; F91 -1.11 6.51 13.94; F95 -0.04 2.39 13.97"}, {"state": "NiHF", "formula": "NiHF", "other_starts_relaxed_by_dft_lie_higher_by_eV": [0.49], "bonded_neighbours_Å": {"Ni1": "H2 1.49, F3 1.74"}, "bader_charges_e": {"Ni1": 0.97, "H2": -0.29, "F3": -0.68}, "moments_muB": {"molecule": 2.0, "Ni1": 1.85, "F3": 0.12}, "homo_lumo_gap_eV": {"r²SCAN+rVV10": 2.16, "HSE06-D3(BJ)": 4.09}, "positions_Å": "Ni1 7.77 8.09 8.18; H2 8.54 8.93 9.14; F3 7.71 7.06 6.78"}, {"state": "NiF₂", "formula": "NiF₂", "bonded_neighbours_Å": {"Ni1": "F3 1.70, F2 1.70"}, "bader_charges_e": {"Ni1": 1.26, "F3": -0.63}, "moments_muB": {"molecule": 2.0, "Ni1": 1.64, "F2": 0.18, "F3": 0.18}}, {"state": "the surface without its Ni atom and 2 F, with its other metal atoms free to change sites", "formula": "Ni₃₅F₇₀", "other_starts_relaxed_by_dft_lie_higher_by_eV": [0.0], "bonded_neighbours_Å": {"Ni27": "F91 1.92, F78 1.94, F81 1.98, F99 1.99, F97 2.00", "F78": "Ni27 1.94, Ni16 2.00, Ni18 2.00", "F91": "Ni27 1.92, Ni30 1.92", "F81": "Ni30 1.97, Ni27 1.98, Ni21 2.00", "Ni35": "F74 1.94, F85 1.96, F99 1.96, F93 1.99, F97 1.99", "Ni19": "F95 1.92, F98 1.96, F80 2.02, F94 2.04, F64 2.05, F99 2.05", "Ni25": "F89 1.89, F88 1.92, F86 1.97, F87 2.02, F97 2.03", "F88": "Ni25 1.92, Ni23 1.96"}, "moments_muB": {"cell": -2.0, "sizes on the other Ni": "1.72 to 1.77"}, "gap_eV": {"r²SCAN+rVV10": 1.51, "HSE06-D3(BJ)": 4.19}, "dipole_e_Å": 0.5}, {"state": "SiH₄", "formula": "SiH₄", "bonded_neighbours_Å": {"Si1": "H2 1.48, H4 1.48, H3 1.48, H5 1.48"}, "bader_charges_e": {"Si1": 2.77, "H5": -0.69}}, {"state": "SiH₃F", "formula": "SiH₃F", "bonded_neighbours_Å": {"Si1": "H3 1.48, H2 1.48, H4 1.48, F5 1.60"}, "bader_charges_e": {"Si1": 2.96, "H4": -0.7, "F5": -0.87}}]}, "notes_on_the_results": {"doubts": ["The relaxation of NiHF ran out of steps, with a largest force of 0.04 eV/Å."]}, "run_times": ["r²SCAN+rVV10 relaxation in our DFT code, with the learned potential PET-MAD choosing the steps, 14 runs (105 to 108 atoms): 235 to 1,495 s each on 16 vCPUs (AMD EPYC, AMD EPYC 9755, Intel Xeon).", "r²SCAN+rVV10 single point in our DFT code, with a search for lower electronic states, 14 runs (105 to 108 atoms): 169 to 599 s each on 16 vCPUs (AMD EPYC, AMD EPYC 9755, Intel Xeon, Intel Xeon Platinum 8259CL).", "search for low forms with the learned potential PET-MAD and D3(BJ), 7 runs (105 to 108 atoms): 739 to 3,221 s each on 16 vCPUs (AMD EPYC, Intel Xeon).", "rev-vdW-DF2 single point in our DFT code, with a search for lower electronic states, 4 runs (105 to 108 atoms): 124 to 186 s each on 16 vCPUs (AMD EPYC, AMD EPYC 9755, Intel Xeon, Intel Xeon 6975P-C).", "RPBE single point in our DFT code, with a search for lower electronic states, 4 runs (105 to 108 atoms): 66 to 189 s each on 16 vCPUs (AMD EPYC 9755, AMD EPYC 9R45, Intel Xeon).", "HSE06-D3(BJ) single point in our DFT code, with a search for lower electronic states, 2 runs (105 to 108 atoms): 355 to 1,352 s each on 16 vCPUs (AMD EPYC, Intel Xeon).", "ωB97M-V single point in our DFT code, with a search for lower electronic states, 2 runs (105 to 108 atoms): 1,122 to 6,798 s each on 16 vCPUs (AMD EPYC, Intel Xeon).", "anneals by molecular dynamics, and relaxations with a learned potential, and not DFT, 3 runs (105 to 108 atoms): 107 to 145 s each on one shared H100.", "HSE06-D3(BJ) single point in our DFT code, with a search for lower electronic states, 2 runs (105 to 108 atoms): 24 to 28 s each on one H100.", "ωB97M-V single point in our DFT code, with a search for lower electronic states, 2 runs (105 to 108 atoms): 47 to 56 s each on one H100.", "search for a molecule's low forms with the learned potential OrbMol-v2, 6 runs (2 to 5 atoms): 13 to 18 s each on 8 vCPUs (AMD EPYC).", "r²SCAN+rVV10 relaxation of a molecule in our DFT code, with the learned potential OrbMol-v2 choosing the steps, 7 runs (2 to 5 atoms): 10 to 1,506 s each on 16 vCPUs (AMD EPYC, Intel Xeon).", "r²SCAN+rVV10 single point of a molecule in our DFT code, with a search for lower electronic states, 7 runs (2 to 5 atoms): 32 to 667 s each on 8 vCPUs (AMD EPYC, AMD EPYC 9755, Intel Xeon).", "rev-vdW-DF2 single point of a molecule in our DFT code, with a search for lower electronic states, 6 runs (2 to 5 atoms): 16 to 102 s each on 8 vCPUs (AMD EPYC, AMD EPYC 9755).", "RPBE single point of a molecule in our DFT code, with a search for lower electronic states, 6 runs (2 to 5 atoms): 8 to 64 s each on 8 vCPUs (AMD EPYC, Intel Xeon).", "HSE06-D3(BJ) single point of a molecule in our DFT code, with a search for lower electronic states, 4 runs (2 to 5 atoms): 19 to 42 s each on 8 vCPUs (AMD EPYC).", "ωB97M-V single point of a molecule in our DFT code, with a search for lower electronic states, 4 runs (2 to 5 atoms): 66 to 215 s each on 8 vCPUs (AMD EPYC).", "HSE06-D3(BJ) single point of a molecule in our DFT code, with a search for lower electronic states (3 atoms): 14 s on one H100.", "ωB97M-V single point of a molecule in our DFT code, with a search for lower electronic states (3 atoms): 33 s on one H100.", "HSE06-D3(BJ) single point of a molecule in our DFT code, with a search for lower electronic states (3 atoms): 16 s on one H200.", "ωB97M-V single point of a molecule in our DFT code, with a search for lower electronic states (3 atoms): 18 s on one H200.", "r²SCAN+rVV10 single point of the bulk crystal in our DFT code, with a search for lower electronic states (6 atoms): 13 s on 16 vCPUs (Intel Xeon).", "rev-vdW-DF2 single point of the bulk crystal in our DFT code, with a search for lower electronic states (6 atoms): 5 s on 16 vCPUs (AMD EPYC).", "RPBE single point of the bulk crystal in our DFT code, with a search for lower electronic states (6 atoms): 11 s on 16 vCPUs (AMD EPYC).", "HSE06-D3(BJ) single point of the bulk crystal in our DFT code, with a search for lower electronic states (6 atoms): 12 s on one H100.", "ωB97M-V single point of the bulk crystal in our DFT code, with a search for lower electronic states (6 atoms): 13 s on one H100."]}